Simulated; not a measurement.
{"formula": "Y5Si3", "space_group": "P6_3/mcm", "property": "relaxed structure and ground state", "method": {"name": "r²SCAN", "program": "dft", "in_general": "The crystal is relaxed with density functional theory in a plane-wave PAW code, using r²SCAN, a meta-GGA functional, with spin. DFT starts from a learned potential's guess (PET-MAD or PET-OMat) where that lies near the starting structure, and from the starting structure too where the guess goes far. A few collinear magnetic orders are tried wherever a moment survives, and the relaxation keeps the starting symmetry unless such an order lowers it. All this is at 0 K, for perfectly ordered crystals, without zero-point energy, spin–orbit coupling, a Hubbard U or long-range dispersion forces."}, "values": {"volume_Å3_per_atom": 24.76, "density_g_per_cm3": 4.43, "formation_energy_eV_per_atom": -0.784, "cohesive_energy_eV_per_atom": 5.11, "band_gap_eV": 0.0, "magnetic_order": "none"}, "structure": {"cell": {"a": 8.455, "c": 6.399}, "sites": [["Y", "4d", "1/3", "2/3", 0], ["Y", "6g", 0.2436, 0, 0.25], ["Si", "6g", 0.6062, 0, 0.25]], "relaxed_in": "r²SCAN", "starting_structure": "a calculated one from the Materials Project", "before_relaxation": {"space_group": "P6_3/mcm", "cell": {"a": 8.453, "c": 6.401}, "sites": [["Y", "4d", "1/3", "2/3", 0], ["Y", "6g", 0.2434, 0, 0.25], ["Si", "6g", 0.6061, 0, 0.25]]}}, "notes_on_the_results": {"notes": ["Relaxed Y₅Si₃: space group P6_3/mcm, 16 atoms in the primitive cell, 24.76 Å³ per atom, 4.43 g/cm³", "Neighbours: Y1 has 6 Si at 3.05 Å and 8 Y (2 at 3.20 and 6 at 3.64 Å). Y2 has 5 Si (2 at 2.91, 1 at 3.07 and 2 at 3.44 Å) and 6 Y (2 at 3.57 and 4 at 3.64 Å). Si has 9 Y (7 at 2.91 to 3.07 and 2 at 3.44 Å). The shortest Si–Si distance is 3.67 Å.", "Formation energy: −0.784 eV per atom, from hcp Y (space group P6_3/mmc, ferromagnetic in r²SCAN, unlike the real metal; the moments lower it by about 40 meV per atom) and Si (space group Fd-3m).", "Cohesive energy: 5.11 eV per atom, from free atoms. The elements' own are Y 4.12, Si 4.67. The calculated values leave out spin–orbit coupling, which lowers the cohesive energy of this crystal by 0.03 eV per atom, to 5.08. That estimate has only the changes in the elements' own cohesive energies.", "Magnetism: no moments. No lower state came from starting with parallel or opposed spins.", "Band gap (r²SCAN): none, so it is a metal. The density of states at the Fermi level, averaged over about 0.1 eV, is 0.51 per eV per atom."]}, "run_times": {"this_calculation": ["r²SCAN single point, 11 runs: from 14 s (16 atoms, 288 k-points) to 2.8 min (32 atoms, 75 k-points, spin-polarised, light settings) on 4 vCPUs, summing to 9.2 min.", "r²SCAN relaxation (16 atoms, 150 k-points, 4 steps): 59 s on 4 vCPUs (AMD EPYC 7R43).", "r²SCAN single point with band energies (16 atoms, 150 k-points, bands at 78 k-points): 3 s on one H100 GPU.", "Together these used 41 vCPU-minutes and 3 s of an H100."]}}